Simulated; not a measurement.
{"formula": "Ag2O3", "space_group": "Fdd2", "property": "point defect", "of": {"defect": "interstitial Li"}, "method": {"name": "HSE06 supercell at one k-point, with the atoms held where r²SCAN left them after a search in PBEsol, and corrected for its size", "program": "VASP 6.6.1, with our DFT code for the band gap and the permittivities, and pydefect 0.10.1 for the correction"}, "notes": ["Charges from +1 to −1 were calculated, in a supercell of 80 atoms whose images lie 10.5 Å apart. There, at one mean-value k-point, away from Γ, VASP relaxed eight defect structures with PBEsol, and then, with r²SCAN, the best at each charge that the defect held. A relaxation stops, often at its first step in the second functional, once it is predicted to gain under 4 meV more in the first or 8 meV in the second, and that gain is counted. One that runs out of steps may have up to 50 meV left. The size correction (after Kumagai and Oba) uses a static permittivity of 9.2 to 15.6 by axis.", "Only its likeliest places were calculated, so a lower one may have been missed. Only the nearest neighbours are listed, so longer bonds may be left out.", "A shallow level's depth isn't the hybrid's own, since the model takes its mass and permittivity from the study in r²SCAN.", "The remaining notes are on the crystal's structure and ground state.", "In our tests on oxides and fluorides of Cu or Ag that is beyond divalent, the gap in r²SCAN was typically 45 to 65% narrower than HSE06's, which may itself be too wide."], "caution": "Some of these results are doubtful; see the notes after them.", "values": {"host_band_gap_eV": 1.75, "stable_charges": [1, 0], "transition_levels": [{"charges": "+1/0", "above_valence_band_eV": 1.68, "below_conduction_band_eV": 0.07, "kind": "shallow donor"}]}, "structure": {"cell": {"a": 10.495, "b": 12.902, "c": 3.695}, "sites": [["Ag", "16b", 0.1175, 0.2035, 0], ["O", "8a", 0, 0, 0.0864], ["O", "16b", 0.0173, 0.3323, 0.1199]], "relaxed_in": "r²SCAN", "starting_structure": "a measured one from the Crystallography Open Database"}, "ground_state": {"method": "r²SCAN", "program": "our DFT code", "energy_above_hull_meV_per_atom": 86, "magnetic_order": "none"}, "notes_on_the_results": {"notes": ["VASP then ran HSE06 on two of the defect's structures and on the perfect cell, with the atoms held. Those are the states that were stable in r²SCAN or might become so, and the hybrid hasn't tested any other charge. The valence-band top is the perfect cell's highest level, moved by r²SCAN's step from its k-point to the true top, and the gap of 1.8 eV is HSE06's by our DFT code.", "As the Fermi level rises through the gap, the defect's charge goes from +1 to 0. (+1/0) is shallow: no deeper state of its electron was found, and a hydrogen-like model with a calculated band mass of 0.88 free-electron masses binds it by roughly 0.075 eV. No negative state was found to be stable in the gap.", "Counting from the valence-band top, the study from r²SCAN's energies, in the same gap, has (+1/0) shallow, about 0.075 eV from the conduction-band bottom by a hydrogen-like model.", "At a charge of +1, it has 4 O at 1.93 to 2.20 Å and 1 Ag at 2.35 Å.", "In HSE06 some of the charge is in a band at a charge of 0, so that state is left out.", "These further numbers aren't settled. A state at a charge of 0 isn't counted, since some of the charge is in a band. If it is counted, then by HSE06's own states, at +1 and 0, (+1/0) lies 0.17 eV below the conduction-band bottom. The energy of so spread an electron depends on the cell. At its one k-point, the perfect crystal's lowest empty level lies 0.09 eV above the conduction-band bottom, and the electron gains up to 0.13 eV by exchange with itself."], "on_the_method": {"known_error": "This sort of defect wasn't checked systematically, but donors' levels deeper than 0.1 eV were 0.3 eV from measured ones on average, and anion vacancies' 0.5 eV."}}, "run_times": {"this_property": ["Our DFT code, r²SCAN single point (10 atoms, 81 k-points): 11 s on 4 vCPUs (AMD EPYC).", "Our DFT code, HSE06 single point with band energies (10 atoms, 192 k-points, bands at 5 k-points): 1.9 min on 16 vCPUs (AMD EPYC).", "Our DFT code, r²SCAN single point with band energies (10 atoms, 192 k-points, bands at 4 k-points): 13 s on 4 vCPUs (AMD EPYC).", "Our DFT code, r²SCAN DFPT Γ-point phonons, permittivity and Born charges with their ground state (10 atoms, 192 k-points, further k-points of its own for the field's response): 2.8 min on 4 vCPUs (Intel Xeon Platinum 8488C).", "pydefect, finite-size charge corrections, 9 runs: 2 to 3 s each on 4 vCPUs, summing to 19 s.", "Its runs, timed or not, include those on the perfect crystal, and the semilocal search for the defect's structures."]}}